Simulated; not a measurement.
{"formula": "Zn3SeS2", "space_group": "Cc", "property": "point defect", "of": {"defect": "Li on Zn's site", "site": ["Zn", "4a", 0.0152, 0.2437, 0.5009]}, "method": {"name": "DD-RSH-CAM supercell at one k-point, with the atoms held where r²SCAN left them after a search in PBEsol, and corrected for its size", "program": "VASP 6.6.1, with our DFT code for the band gap and the permittivities, and pydefect 0.10.1 for the correction", "known_error": "Four deep acceptors' levels were 0.4 to 1.2 eV deeper than measured."}, "notes": ["This Li has no valence electron left to give once the defect's charge is −1, so at +1 the further holes are on the host's atoms. Only the nearest neighbours are listed, so longer bonds may be left out.", "The remaining notes are on the crystal's structure and ground state.", "The gap in r²SCAN is typically 20 to 30% too narrow, by our tests."], "caution": "Some of these results are doubtful; see the notes after them.", "structure": {"cell": {"a": 6.712, "b": 11.63, "c": 6.71, "beta": 109.46}, "sites": [["Zn", "4a", 0, 0.0828, 0], ["Zn", "4a", 0.0152, 0.2437, 0.5009], ["Zn", "4a", 0.0183, 0.4102, 0.0132], ["Se", "4a", 0.386, 0.0848, 0.1288], ["S", "4a", 0.3857, 0.2524, 0.6301], ["S", "4a", 0.3865, 0.417, 0.1297]], "relaxed_in": "r²SCAN", "starting_structure": "a calculated one from the Alexandria database"}, "values": {"host_band_gap_eV": 3.65, "stable_charges": [1, -1], "further_charges_may_be_stable": true, "transition_levels": [{"charges": "+1/-1", "above_valence_band_eV": 0.29, "below_conduction_band_eV": 3.36}]}, "ground_state": {"method": "r²SCAN", "program": "our DFT code", "energy_above_hull_meV_per_atom": 6, "magnetic_order": "none"}, "notes_on_the_results": {"notes": ["Charges from +1 to −1 were calculated, in a supercell of 48 atoms whose images lie 10.3 Å apart. There, at one mean-value k-point, away from Γ, VASP relaxed eleven defect structures with PBEsol, and then, with r²SCAN, the best at each charge that the defect held. A relaxation stops, often at its first step in the second functional, once it is predicted to gain under 4 meV more in the first or 8 meV in the second, and that gain is counted. One that runs out of steps may have up to 50 meV left. The size correction (after Kumagai and Oba) uses a static permittivity of 8.9. Of three sites it is on the one that is lowest at a charge of −1, by 0.03 and 0.08 eV in PBEsol. Its other charges were started only there, and on another site its levels may differ.", "VASP then ran DD-RSH-CAM on three of the defect's structures and on the perfect cell, with the atoms held. Those are the states that were stable in r²SCAN or might become so, and the hybrid hasn't tested any other charge. The valence-band top is the perfect cell's highest level, moved by r²SCAN's step from its k-point to the true top, and the gap of 3.7 eV is DD-RSH-CAM's by our DFT code. DD-RSH-CAM's share of exact exchange falls from 100% at short range to 17% at long range, which is the inverse of the crystal's electronic permittivity, and is half way between at 0.4 Å.", "As the Fermi level rises through the gap, the defect's charge goes from +1 to −1. (+1/−1) lies 0.29 eV above the valence-band top and 3.36 eV below the conduction-band bottom. It takes more than one electron at once (negative U), and there the charge 0 lies 0.19 eV higher by a hydrogen-like estimate.", "Counting from the valence-band top, the study from r²SCAN's energies, in HSE06's gap of 3.0 eV, has (0/−1) shallow, about 0.096 eV from the valence-band top by a hydrogen-like model.", "At a charge of −1, it has 3 S at 2.38 Å and 1 Se at 2.48 Å, where Zn had 3 S at 2.35 Å and 1 Se at 2.44 Å. At a charge of +1, it has 3 S at 2.25 to 2.37 Å and 1 Se at 2.37 Å, where Zn had 3 S at 2.35 Å and 1 Se at 2.44 Å, and lies 0.5 Å off the site, and 2 S atoms have moved 0.8 to 1.0 Å off their sites, and two S have formed a bond of 2.14 Å.", "In DD-RSH-CAM some of the charge is in a band at a charge of 0, so that state is left out.", "These further numbers aren't settled. A state at a charge of 0 isn't counted, since some of the charge is in a band. If it is counted, then by DD-RSH-CAM's own states, at +1, 0 and −1, (+1/0) lies 0.09 eV above the valence-band top, and (0/−1) lies 0.49 eV above the valence-band top. The energy of so spread a hole depends on the cell. At its one k-point, the perfect crystal's highest filled level lies 0.09 eV below the valence-band top, and the hole gains up to 0.32 eV by exchange with itself.", "A charge of 0 came out stable in r²SCAN, and here its energy is only an estimate, so the level that skips it may be false."]}, "run_times": {"this_property": ["Our DFT code, r²SCAN DFPT permittivity and Born charges with their ground state (12 atoms, 4×4×4 k-mesh, further k-points of its own for the field's response): 42 s on 16 vCPUs (AMD EPYC).", "Our DFT code, RPA@r²SCAN dielectric matrix at one q-point with its ground state (12 atoms, 3 k-points, 1,030 empty bands, 150 eV screening cutoff): 44 s on 16 vCPUs (AMD EPYC).", "Our DFT code, DD-RSH-CAM single point (12 atoms, 36 k-points): 2.1 min on 16 vCPUs (AMD EPYC).", "Our DFT code, DD-RSH-CAM's screened stand-in single point with band energies (12 atoms, 36 k-points, bands at 1 k-point): 2.0 min on 16 vCPUs (AMD EPYC).", "Our DFT code, r²SCAN single point (12 atoms, 36 k-points): 7 s on 4 vCPUs (Intel Xeon 6975P-C).", "Our DFT code, HSE06 single point with band energies (12 atoms, 36 k-points, bands at 1 k-point): 80 s on 16 vCPUs (AMD EPYC).", "Our DFT code, r²SCAN single point with band energies (12 atoms, 100 k-points, bands at 4 k-points): 27 s on 4 vCPUs (AMD EPYC).", "Our DFT code, r²SCAN DFPT Γ-point phonons, permittivity and Born charges with their ground state (12 atoms, 4×4×4 k-mesh, further k-points of its own for the field's response): 79 s on 16 vCPUs (AMD EPYC).", "pydefect, finite-size charge corrections, 12 runs: 2 s each on 4 vCPUs, summing to 24 s.", "Its runs, timed or not, include those on the perfect crystal, and the semilocal search for the defect's structures."]}}